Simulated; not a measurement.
{"material": "amorphous Ca₀.₆Y₀.₄O₁.₂ on GaN", "family": "amorphous insulators on GaN and silicon carbide", "design": {"channel": "GaN", "host": "Ca", "guest": "Y", "share": 0.4, "nitrogen": 0}, "what": "one cell of amorphous Ca₀.₆Y₀.₄O₁.₂", "formula": "Ca30Y20O60", "method": "Quenched from the melt with the learned potential PET-MAD, which also gave the vibrations, and relaxed with its cell in r²SCAN (our DFT code). The gap with vibrations is from one snapshot, so its difference from the gap at rest is noisy. A gap is at Γ. It passes over one filled level for every 20 anions, and up to as many empty ones that are spread over fewer than ten atoms. The optical permittivity is from r²SCAN in VASP.", "check_against_measurements": {"summary": "Barriers for holes were compared with 18 photoemission values from three groups, mostly of simple oxides on GaN. A change of insulator within one group's values was 0.63 eV off, against 1.03 eV for predicting no change, but among the metal oxides alone it was hardly better than predicting no change. Barriers for electrons failed the same check (1.6 eV off, no better than no change), and oxynitrides, the interface's own dipole and the other properties are unchecked.", "properties": {"barrier for holes": {"bar": "missed, with an error in a change of 0.63 eV, where 0.5 was allowed and predicting no change gives 1.03", "least_change_taken_as_resolved": "0.65 eV"}}, "failed": {"barrier for electrons": "an error in a change of 1.63 eV, against a bar of 0.50 and 1.60 for predicting no change"}}, "known_limit": "Against 12 measured cases on GaN and SiC, ten of this method's conduction edges were within about 0.8 eV, as often high as low. MgO's was about 3 eV too low, and that of an oxide of Al and Ti 1.5 eV too high. So a change in the barrier for electrons between insulators was no better than predicting none.", "caveats": ["By our own rule, a cell is partly crystallised if its cations' strongest Bragg peak is over half a perfect crystal's. Glassy ones have 0.15 to 0.4 of it, and some lie between.", "The hybrid's gaps of these glasses can miss those of real films by about 2 eV either way. Silica's is 9.9 eV against a measured 8.9 (Afanas'ev and Stesmans, 2000), and MgO's barriers on GaN are 2.3 eV for holes and 0.1 for electrons, against a measured 1.2 and 2.8 (Supardan and colleagues, 2019)."], "quench_ps": 13.8, "partly_crystallised": false, "density_g_cm3": 3.66, "optical_permittivity_zz": 3.436, "gap_ev": {"r2scan": 3.216, "hse06": 4.153, "dielectric_dependent_pbe0": 5.225, "dielectric_dependent_pbe0_with_vibrations": 5.005}, "cations": {"Ca": {"anions_around": 5.2, "median_bond_angstrom": 2.329}, "Y": {"anions_around": 5.55, "median_bond_angstrom": 2.269}}, "largest_force_left_ev_angstrom": 0.026, "structure_from_learned_potential": {"lattice_angstrom": [[12.146, 0.0, 0.0], [0.0, 12.146, 0.0], [0.0, 0.0, 12.146]], "sites_fractional": [["O", 0.4829, 0.1725, 0.6571], ["Ca", 0.1377, 0.0657, 0.5072], ["O", 0.71, 0.2321, 0.7184], ["O", 0.4618, 0.3541, 0.4889], ["Ca", 0.2146, 0.9039, 0.7555], ["O", 0.8343, 0.5696, 0.0603], ["Ca", 0.1732, 0.1445, 0.2449], ["O", 0.8718, 0.268, 0.0378], ["O", 0.5489, 0.4066, 0.8253], ["Ca", 0.3583, 0.8906, 0.3649], ["O", 0.2454, 0.9589, 0.2391], ["Y", 0.3697, 0.7008, 0.6832], ["O", 0.6936, 0.4463, 0.5683], ["Y", 0.2378, 0.654, 0.9953], ["O", 0.5512, 0.5976, 0.3073], ["O", 0.5154, 0.6702, 0.5712], ["O", 0.9207, 0.0723, 0.9024], ["Ca", 0.5123, 0.7898, 0.8892], ["Ca", 0.5517, 0.0081, 0.0218], ["O", 0.0166, 0.5194, 0.719], ["Y", 0.6838, 0.4843, 0.9374], ["Ca", 0.4803, 0.7614, 0.1786], ["Ca", 0.5955, 0.5494, 0.6892], ["Y", 0.2601, 0.1597, 0.8772], ["Ca", 0.9212, 0.3919, 0.1642], ["O", 0.4324, 0.8697, 0.04], ["O", 0.6911, 0.0398, 0.1598], ["O", 0.3054, 0.3067, 0.7848], ["Ca", 0.9024, 0.9004, 0.488], ["Ca", 0.4279, 0.2383, 0.0747], ["O", 0.9131, 0.3676, 0.4939], ["O", 0.6283, 0.4445, 0.1071], ["Y", 0.0801, 0.8915, 0.2304], ["O", 0.2266, 0.0907, 0.6981], ["O", 0.6548, 0.7363, 0.1242], ["Y", 0.9769, 0.6822, 0.0985], ["O", 0.9639, 0.7012, 0.915], ["Y", 0.3637, 0.4631, 0.8408], ["O", 0.8234, 0.4226, 0.8491], ["Ca", 0.7624, 0.7448, 0.9614], ["O", 0.8445, 0.5063, 0.2983], ["Ca", 0.0064, 0.7134, 0.7226], ["Ca", 0.452, 0.4991, 0.1644], ["O", 0.2782, 0.9217, 0.5276], ["O", 0.4043, 0.8659, 0.752], ["Y", 0.768, 0.3804, 0.4], ["O", 0.194, 0.7215, 0.656], ["Ca", 0.8644, 0.4277, 0.6664], ["Ca", 0.6109, 0.7325, 0.4246], ["O", 0.3509, 0.5201, 0.6573], ["O", 0.3341, 0.6404, 0.142], ["O", 0.2556, 0.1892, 0.0842], ["O", 0.2542, 0.1994, 0.4102], ["Ca", 0.3214, 0.2759, 0.6066], ["Y", 0.1879, 0.3746, 0.0553], ["O", 0.0087, 0.1756, 0.4205], ["O", 0.168, 0.0079, 0.9155], ["O", 0.9784, 0.7301, 0.5344], ["O", 0.0235, 0.0497, 0.176], ["O", 0.5452, 0.8784, 0.3228], ["O", 0.0446, 0.711, 0.2734], ["O", 0.1365, 0.7993, 0.0623], ["Y", 0.3899, 0.2908, 0.3454], ["Ca", 0.4261, 0.5427, 0.4538], ["Y", 0.1562, 0.7866, 0.4912], ["O", 0.1148, 0.2731, 0.9229], ["Ca", 0.6326, 0.0809, 0.3317], ["Ca", 0.2729, 0.9512, 0.057], ["Ca", 0.8951, 0.1196, 0.287], ["O", 0.7939, 0.9805, 0.3618], ["O", 0.0674, 0.9184, 0.4066], ["O", 0.8057, 0.2784, 0.2624], ["Y", 0.8306, 0.2372, 0.8608], ["O", 0.4333, 0.1271, 0.9276], ["O", 0.3285, 0.4526, 0.3007], ["Ca", 0.3968, 0.0114, 0.6435], ["Y", 0.8815, 0.1872, 0.559], ["Ca", 0.0278, 0.0678, 0.7553], ["Y", 0.9394, 0.629, 0.3924], ["O", 0.6492, 0.6366, 0.853], ["O", 0.1598, 0.3536, 0.5752], ["O", 0.9558, 0.0364, 0.5927], ["Y", 0.7085, 0.5861, 0.2044], ["O", 0.3654, 0.4035, 0.0278], ["O", 0.0902, 0.3205, 0.2147], ["O", 0.1055, 0.5481, 0.1055], ["O", 0.1871, 0.4989, 0.9042], ["O", 0.0978, 0.531, 0.4133], ["Ca", 0.1621, 0.5342, 0.5977], ["Ca", 0.0161, 0.8912, 0.9412], ["Ca", 0.0247, 0.1576, 0.0293], ["Y", 0.0834, 0.3396, 0.4156], ["O", 0.6679, 0.1743, 0.9506], ["O", 0.0395, 0.8827, 0.7634], ["O", 0.7129, 0.2075, 0.4649], ["O", 0.7813, 0.7252, 0.3403], ["O", 0.6651, 0.8987, 0.9308], ["O", 0.8813, 0.8468, 0.1], ["Ca", 0.6951, 0.2506, 0.1236], ["Ca", 0.1104, 0.3507, 0.7559], ["O", 0.3722, 0.6525, 0.8644], ["O", 0.5148, 0.2159, 0.2381], ["Ca", 0.785, 0.0151, 0.0016], ["Y", 0.7444, 0.8683, 0.2262], ["Ca", 0.981, 0.5167, 0.9017], ["Y", 0.6058, 0.2823, 0.5802], ["Y", 0.2037, 0.5922, 0.2728], ["Y", 0.5517, 0.2207, 0.8211], ["O", 0.9497, 0.2508, 0.7159], ["O", 0.2865, 0.7074, 0.3913]]}, "structure_after_r2scan": {"lattice_angstrom": [[11.968, 0.089, -0.21], [0.089, 12.225, -0.105], [-0.21, -0.105, 12.223]], "sites_fractional": [["O", 0.4797, 0.1713, 0.6521], ["Ca", 0.1425, 0.0638, 0.5067], ["O", 0.6983, 0.2358, 0.7271], ["O", 0.4633, 0.3564, 0.4879], ["Ca", 0.2151, 0.9009, 0.7648], ["O", 0.8339, 0.5721, 0.0606], ["Ca", 0.1697, 0.1461, 0.2478], ["O", 0.8689, 0.2664, 0.0387], ["O", 0.5467, 0.4081, 0.8333], ["Ca", 0.3612, 0.8913, 0.3696], ["O", 0.2451, 0.9619, 0.2445], ["Y", 0.3747, 0.6988, 0.686], ["O", 0.6915, 0.4391, 0.5689], ["Y", 0.2353, 0.6545, 0.9966], ["O", 0.5577, 0.5968, 0.3096], ["O", 0.5186, 0.6683, 0.5717], ["O", 0.9164, 0.0726, 0.8992], ["Ca", 0.5096, 0.7849, 0.899], ["Ca", 0.5498, 0.0085, 0.015], ["O", 0.0153, 0.5195, 0.717], ["Y", 0.6867, 0.4851, 0.9404], ["Ca", 0.4764, 0.7651, 0.1791], ["Ca", 0.5897, 0.5396, 0.6912], ["Y", 0.2548, 0.1593, 0.8753], ["Ca", 0.9171, 0.391, 0.166], ["O", 0.4294, 0.8744, 0.0428], ["O", 0.6899, 0.0406, 0.1578], ["O", 0.3112, 0.3037, 0.7872], ["Ca", 0.9044, 0.8998, 0.4844], ["Ca", 0.4253, 0.2327, 0.0754], ["O", 0.9141, 0.3665, 0.4917], ["O", 0.6332, 0.4465, 0.1091], ["Y", 0.0783, 0.8917, 0.2292], ["O", 0.2219, 0.0832, 0.7041], ["O", 0.6496, 0.737, 0.1204], ["Y", 0.9782, 0.6835, 0.097], ["O", 0.9639, 0.7015, 0.9139], ["Y", 0.3626, 0.4639, 0.8464], ["O", 0.8244, 0.4231, 0.8478], ["Ca", 0.7615, 0.7443, 0.9611], ["O", 0.8436, 0.5047, 0.3017], ["Ca", 0.0073, 0.7121, 0.719], ["Ca", 0.4556, 0.4969, 0.1658], ["O", 0.2822, 0.921, 0.5291], ["O", 0.4056, 0.862, 0.7572], ["Y", 0.7627, 0.3817, 0.3985], ["O", 0.1969, 0.7198, 0.655], ["Ca", 0.863, 0.4234, 0.6654], ["Ca", 0.615, 0.7332, 0.4277], ["O", 0.3591, 0.5169, 0.6644], ["O", 0.337, 0.6393, 0.142], ["O", 0.2516, 0.1863, 0.0864], ["O", 0.2547, 0.2072, 0.4114], ["Ca", 0.3271, 0.287, 0.6055], ["Y", 0.1865, 0.3756, 0.0557], ["O", 0.0153, 0.1753, 0.4107], ["O", 0.1626, 0.0103, 0.9184], ["O", 0.9803, 0.7305, 0.5326], ["O", 0.0227, 0.0491, 0.1701], ["O", 0.5484, 0.8781, 0.3249], ["O", 0.0465, 0.71, 0.2722], ["O", 0.1364, 0.8014, 0.0645], ["Y", 0.3889, 0.2932, 0.3436], ["Ca", 0.434, 0.5443, 0.45], ["Y", 0.1608, 0.7862, 0.4903], ["O", 0.1101, 0.2753, 0.9207], ["Ca", 0.6327, 0.0826, 0.3283], ["Ca", 0.2693, 0.9588, 0.0634], ["Ca", 0.8927, 0.1176, 0.2791], ["O", 0.797, 0.9824, 0.358], ["O", 0.0683, 0.9157, 0.4045], ["O", 0.8044, 0.2781, 0.2636], ["Y", 0.8284, 0.2377, 0.859], ["O", 0.4285, 0.1246, 0.9246], ["O", 0.3334, 0.4552, 0.2987], ["Ca", 0.3952, 0.0099, 0.6529], ["Y", 0.8915, 0.1878, 0.5455], ["Ca", 0.0226, 0.0629, 0.7535], ["Y", 0.9426, 0.6302, 0.3894], ["O", 0.6441, 0.6342, 0.8556], ["O", 0.1583, 0.3555, 0.5774], ["O", 0.966, 0.0368, 0.5839], ["Y", 0.7101, 0.5906, 0.2047], ["O", 0.3656, 0.398, 0.0314], ["O", 0.0922, 0.325, 0.2145], ["O", 0.1082, 0.5495, 0.1035], ["O", 0.186, 0.4973, 0.9048], ["O", 0.1045, 0.5325, 0.4131], ["Ca", 0.1613, 0.5344, 0.5991], ["Ca", 0.0132, 0.8914, 0.9405], ["Ca", 0.028, 0.1565, 0.026], ["Y", 0.0855, 0.3415, 0.4136], ["O", 0.6629, 0.1747, 0.9503], ["O", 0.0367, 0.8793, 0.7645], ["O", 0.7168, 0.2058, 0.4634], ["O", 0.7828, 0.7279, 0.3374], ["O", 0.6654, 0.8974, 0.9307], ["O", 0.8817, 0.8466, 0.1034], ["Ca", 0.6931, 0.253, 0.1209], ["Ca", 0.1087, 0.3491, 0.7535], ["O", 0.3673, 0.6531, 0.8689], ["O", 0.5151, 0.2188, 0.2397], ["Ca", 0.7841, 0.019, 0.0012], ["Y", 0.7414, 0.8693, 0.224], ["Ca", 0.9823, 0.5186, 0.8986], ["Y", 0.6076, 0.2753, 0.5793], ["Y", 0.2063, 0.5925, 0.2717], ["Y", 0.5414, 0.225, 0.8214], ["O", 0.9456, 0.2482, 0.7116], ["O", 0.2912, 0.71, 0.3893]]}, "run_times": ["r²SCAN and HSE06 on the channel's crystal in our DFT code (4 atoms): 11 s on 16 vCPUs (Intel Xeon).", "melt, quench and vibrations of the glass with PET-MAD, 6 runs (110 atoms): 2,236 to 2,325 s each on 4 vCPUs (AMD EPYC).", "r²SCAN relaxation of the glass in our DFT code, 6 runs (110 atoms): 191 to 569 s each on 16 vCPUs (Intel Xeon).", "levels of the glass in our DFT code, once with HSE06 and twice with dielectric-dependent PBE0, 6 runs (110 atoms): 421 to 804 s each on 16 vCPUs (Intel Xeon).", "melt and quench of the insulator on the channel with PET-MAD, 10 runs (287 atoms): 636 to 1,698 s each on 16 vCPUs (AMD EPYC, Intel Xeon).", "r²SCAN relaxation of the stack in our DFT code, 10 runs (377 atoms): 643 to 1,570 s each on 16 vCPUs (Intel Xeon)."]}